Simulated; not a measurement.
{"film": "amorphous InGaZnO₄", "defect": "one H in an oxygen vacancy", "method": "Plane-wave PAW DFT in VASP 6.6.1, with the potentials In_d, Ga_d_GW, Zn, O and H, at 450 eV, in a periodic amorphous cell of about 72 metal atoms, made self-consistent at the one k-point (¼, ¼, ¼). Each run begins with a rough one in PBEsol, which in a charged cell gives a BRMIX warning, as it starts from neutral atoms. Every run is a single point at a structure that r²SCAN relaxed in our DFT code, in a cell that a learned potential had quenched. A defect's structure is a minimum from a search about one site. It needn't be the lowest there, nor its charge the stable one. The cell has one defect for about 100 O, and a uniform background cancels any charge. Its O are matched to the perfect film's by the least movement, which also names any vacant site, and a distance from the defect is from the nearest of that site and its H. r²SCAN and LAK are meta-GGAs, and HSE06 is a screened hybrid. A hyperfine coupling, as ESR or ENDOR sees it, is between the cell's one unpaired electron and a nucleus, with the atoms at rest, scalar relativity and no spin–orbit coupling. It has an isotropic (Fermi contact) part and a dipolar one, and its principal values include both. The core's polarisation is included for O, and left out for the metals. The nuclear g-factors are 5.586 for ¹H, −0.758 for ¹⁷O, 1.231 for ¹¹⁵In, 1.344 for ⁶⁹Ga and 0.350 for ⁶⁷Zn, from PySCF's table. An atom's spin is that within its own sphere, so the atoms' spins add up to less than one, and H's small sphere holds only about 37% of a neutral H atom's. The spread is the share of the atoms over which the spin lies, by the participation ratio of their spins' sizes. The pattern's standard deviation is that in field of all the ESR lines together, resolved splittings included, from the couplings of all the cell's In, Ga and H, taken as those isotopes, over all directions, at a g of 2 and in a much greater field. It isn't one line's width, and where one nucleus gives most of it, ESR may see separate lines. In, Ga and Zn count as bonded to O within 2.65, 2.35 and 2.5 Å, and to H within 2.45, 2.2 and 2.25, and H to O within 1.3.", "film's_making": "The film is modelled by 8 cubic, periodic and stoichiometric cells of 168 atoms, with no surface and no hydrogen of their own. A learned potential cooled each from a melt, at 10 K/ps from 1,900 to 700 K, at no pressure. r²SCAN relaxed the cells to zero pressure, though a cube keeps a shear stress of about 1 GPa, and aged them: it put a vacancy (neutral, and +2) or a proton at each O, or a hydride beside each metal atom, relaxed, undid that and relaxed again, and kept any form that was over 0.04 eV lower with no O–O or metal–metal bond. A wider search can still find lower ones. A sputtered or ALD film isn't made so, and its structure may differ.", "known_errors": "Such a form is almost never the stable one, and many sites have none. Of about 2,100, 99% lay over the mean of the two neighbouring charges in HSE06, and a neutral H atom by 1.7 to 3.2 eV. In eight small radicals in r²SCAN, each element's largest principal values were on average within 3% of those of PySCF with all electrons. In another, whose spin lies in a p orbital of O, r²SCAN's isotropic part there was 50% too large, and HSE06's 4%. At a Zn with spin in its d shell, the core's term that is left out can exceed the isotropic coupling. In six defects' cells in r²SCAN, four k-points moved the largest isotropic coupling by at most 3%, though in three the gap closed, so a larger cell, which wasn't tried, might not hold the electron so. LAK's and HSE06's values are at r²SCAN's structure, and would differ at their own. No second code has repeated a film.", "lab_check": "Against the largest principal values at ten nuclei, of interstitial Zn in ZnSe, H in CaF₂, muonium in MgO and the radicals ZnH, GaO and InO, HSE06's median miss was 5%, with eight within 30%, which passes our bars of 15% and three quarters. r²SCAN's was 5%, and LAK's 6%. But the only Ga and In among them, in GaO and InO, were 46 and 68% too small in HSE06, 30 and 44% in r²SCAN, and 10 and 12% in LAK. We found no measured coupling of a vacancy, or in a film.", "series": "Hyperfine couplings: single H atoms in oxygen vacancies in amorphous InGaZnO₄", "cell": {"name": "cell 3, site 151", "atoms_with_no_defect": "In24 Ga24 Zn24 O96", "side_Å": 12.92, "film's_density_g/cm³": 5.84}, "charge": "0", "hydrogen_is": "H on metal", "metals_about_the_vacant_site_in_the_perfect_film": "In3Zn", "atoms_within_4_Å_of_the_defect_or_described_below,_by_their_numbers_in_this_cell,_xyz_in_Å": "the vacant site: -0.21 0.16 -0.04; H 167: 0.00 0.00 0.00; Zn 48: -1.46 0.00 1.20; In 9: -1.30 1.05 -1.38; In 1: 0.92 -1.49 -1.20; In 8: 1.60 0.42 1.41; O 136: 1.86 -1.63 0.83; O 162: -0.36 -0.49 -2.57; O 86: -0.08 -0.38 2.60; O 116: 2.43 1.17 -0.43; O 80: -2.37 -1.66 0.79; O 148: 0.24 2.28 -2.11; O 96: -1.97 1.90 1.82; O 112: 1.05 2.51 1.82; O 101: -0.33 -3.15 -1.08; Ga 27: 1.90 2.62 -1.41; Ga 45: -1.48 -3.23 0.41; O 124: -2.38 2.98 -1.12; Ga 38: -0.61 3.21 2.08; O 123: 2.58 -1.17 -2.51; In 20: 0.85 -2.37 2.83; O 131: -3.22 0.97 -2.48", "about_this_form": ["In r²SCAN this form's highest filled level lies over the conduction edge or within 0.3 eV of it, so in a larger cell the band may take its electrons."], "electrons": "one more than O²⁻, OH⁻, H⁻ and H₂ need", "spin's_spread": {"r²SCAN": 0.05, "LAK": 0.044, "HSE06": 0.038}, "atom_with_the_most_spin_in_its_sphere": {"r²SCAN": "In 9", "LAK": "In 9", "HSE06": "In 9"}, "nuclei,_which_are_any_H_and_the_atoms_with_the_most_spin_or_contact_density": [{"nucleus": "¹H of atom 167", "neighbours_(and_how_many_O_each_metal_has)": "Zn at 1.89 Å (3 O), In at 2.12 Å (4 O), In at 2.16 Å (4 O), In at 2.17 Å (5 O); nearest O at 2.60 and 2.63 Å", "spin_in_s,_p_and_d": {"r²SCAN": "0.032 0.002 0.000", "LAK": "0.027 0.003 0.000", "HSE06": "0.029 0.003 0.000"}, "isotropic_coupling_MHz": {"r²SCAN": 128, "LAK": 108, "HSE06": 113}, "principal_values_MHz": {"r²SCAN": [121, 124, 139], "LAK": [100, 104, 121], "HSE06": [104, 108, 126]}}, {"nucleus": "¹¹⁵In of atom 9", "neighbours": "O at 2.10, 2.16, 2.21 and 2.24 Å; H at 2.16 Å; nearest metal Zn at 2.79 Å", "from_the_defect_Å": 1.94, "in_the_perfect_film": "O at 2.05, 2.06, 2.11, 2.19 and 2.19 Å; nearest metal Ga at 2.84 Å", "moved_from_there_Å": 0.28, "spin_in_s,_p_and_d": {"r²SCAN": "0.125 0.066 0.005", "LAK": "0.137 0.079 0.002", "HSE06": "0.157 0.073 0.007"}, "isotropic_coupling_MHz": {"r²SCAN": 4009, "LAK": 4129, "HSE06": 4511}, "principal_values_MHz": {"r²SCAN": [3939, 3942, 4145], "LAK": [4049, 4051, 4287], "HSE06": [4431, 4433, 4669]}}, {"nucleus": "⁶⁷Zn of atom 48", "neighbours": "O at 1.93, 2.01 and 2.06 Å; H at 1.89 Å; nearest metal In at 2.79 Å", "from_the_defect_Å": 1.77, "in_the_perfect_film": "O at 1.92, 1.97, 1.97 and 2.07 Å; nearest metal In at 3.05 Å", "moved_from_there_Å": 0.25, "spin_in_s,_p_and_d": {"r²SCAN": "0.023 0.019 0.013", "LAK": "0.023 0.020 0.012", "HSE06": "0.024 0.021 0.013"}, "isotropic_coupling_MHz": {"r²SCAN": 108, "LAK": 106, "HSE06": 106}, "principal_values_MHz": {"r²SCAN": [101, 104, 118], "LAK": [99, 102, 118], "HSE06": [99, 102, 118]}}, {"nucleus": "¹⁷O of atom 124", "neighbours_(and_how_many_O_each_metal_has)": "Ga at 1.84 Å (4 O), Ga at 1.90 Å (4 O), In at 2.24 Å (4 O)", "from_the_defect_Å": 3.72, "in_the_perfect_film": "Ga at 1.85 Å (4 O), Ga at 1.92 Å (4 O), In at 2.19 Å (5 O)", "moved_from_there_Å": 0.12, "spin_in_s,_p_and_d": {"r²SCAN": "0.007 0.028 0.000", "LAK": "0.007 0.031 0.000", "HSE06": "0.007 0.030 0.000"}, "isotropic_coupling_MHz": {"r²SCAN": -61.7, "LAK": -61.6, "HSE06": -64.6}, "principal_values_MHz": {"r²SCAN": [-56.0, -56.1, -72.8], "LAK": [-55.7, -56.0, -73.2], "HSE06": [-58.3, -58.4, -77.0]}}, {"nucleus": "¹⁷O of atom 96", "neighbours_(and_how_many_O_each_metal_has)": "Ga at 1.90 Å (4 O), Zn at 2.00 Å (4 O), Zn at 2.06 Å (3 O), Zn at 2.10 Å (4 O)", "from_the_defect_Å": 3.1, "in_the_perfect_film": "Ga at 1.90 Å (4 O), Zn at 2.01 Å (4 O), Zn at 2.07 Å (4 O), Zn at 2.08 Å (4 O)", "moved_from_there_Å": 0.02, "spin_in_s,_p_and_d": {"r²SCAN": "0.009 0.024 0.000", "LAK": "0.009 0.029 0.000", "HSE06": "0.008 0.022 0.000"}, "isotropic_coupling_MHz": {"r²SCAN": -81.1, "LAK": -83.0, "HSE06": -78.1}, "principal_values_MHz": {"r²SCAN": [-76.3, -76.3, -90.6], "LAK": [-77.7, -77.8, -93.4], "HSE06": [-73.1, -73.4, -87.8]}}, {"nucleus": "¹¹⁵In of atom 1", "neighbours": "O at 2.09, 2.12, 2.13 and 2.24 Å; H at 2.12 Å; nearest metal Ga at 3.27 Å", "from_the_defect_Å": 2.12, "in_the_perfect_film": "O at 2.10, 2.14, 2.16, 2.20 and 2.27 Å; nearest metal In at 3.22 Å", "moved_from_there_Å": 0.13, "spin_in_s,_p_and_d": {"r²SCAN": "0.011 0.014 0.004", "LAK": "0.011 0.015 0.004", "HSE06": "0.014 0.015 0.004"}, "isotropic_coupling_MHz": {"r²SCAN": 330, "LAK": 319, "HSE06": 404}, "principal_values_MHz": {"r²SCAN": [312, 313, 364], "LAK": [301, 302, 354], "HSE06": [385, 386, 442]}}, {"nucleus": "¹¹⁵In of atom 8", "neighbours": "O at 2.06, 2.14, 2.16, 2.20 and 2.20 Å; H at 2.17 Å; nearest metal Ga at 2.97 Å", "from_the_defect_Å": 2.17, "in_the_perfect_film": "O at 2.10, 2.17, 2.17, 2.18, 2.21 and 2.24 Å; nearest metal Ga at 3.02 Å", "moved_from_there_Å": 0.16, "spin_in_s,_p_and_d": {"r²SCAN": "0.007 0.004 0.003", "LAK": "0.007 0.004 0.003", "HSE06": "0.009 0.005 0.003"}, "isotropic_coupling_MHz": {"r²SCAN": 235, "LAK": 209, "HSE06": 264}, "principal_values_MHz": {"r²SCAN": [227, 228, 249], "LAK": [201, 202, 225], "HSE06": [255, 256, 280]}}], "ESR_pattern's_standard_deviation_mT": {"whole": {"r²SCAN": 414.0, "LAK": 425.8, "HSE06": 465.8}, "without_the_nucleus_that_adds_most": {"r²SCAN": 45.3, "LAK": 41.1, "HSE06": 50.6}}, "run_times": ["r²SCAN single point with spin, and hyperfine couplings, in VASP (168 atoms): 2,155 s on 16 vCPUs (Intel Xeon).", "LAK single point with spin, and hyperfine couplings, in VASP (168 atoms): 1,960 s on 16 vCPUs (AMD EPYC).", "HSE06 single point with spin, and hyperfine couplings, in VASP (168 atoms): 4,311 s on 32 vCPUs (AMD EPYC)."]}